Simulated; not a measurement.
{"formula": "Mg2NiZn", "space_group": "Imm2", "property": "Bader charges", "method": {"name": "r²SCAN, with Bader's analysis of the density", "program": "our DFT code", "known_error": "In our tests on over 100 crystals, our DFT code's and VASP's mean charges of an element differed by 0.01 e in the median, and by about 0.3 e at most, in perchlorates, where our DFT code's match a calculation with all the electrons."}, "notes": ["A Bader charge is not an oxidation state: in a salt it's usually smaller, and in an alloy it also counts how the atoms share the space.", "Our own script averages the atoms' charges, and gives any maximum of the density on a bond between two like atoms of a non-metal or metalloid to those atoms.", "Electrons between the atoms, as in an electride, count as an atom's unless the density has a maximum there."], "structure": {"cell": {"a": 3.136, "b": 4.419, "c": 8.98}, "sites": [["Mg", "2a", 0, 0, 0], ["Mg", "2b", 0, 0.5, 0.2148], ["Ni", "2a", 0, 0, 0.4752], ["Zn", "2b", 0, 0.5, 0.7716]], "relaxed_in": "r²SCAN", "starting_structure": "a calculated one from the Alexandria database"}, "values": {"mean_charges_e": {"Mg": 1.52, "Ni": -1.85, "Zn": -1.18}, "mean_basin_volumes_Å3": {"Mg": 6.3, "Ni": 25.9, "Zn": 23.9}}, "ground_state": {"method": "r²SCAN", "program": "our DFT code", "energy_above_hull_meV_per_atom": 76, "magnetic_order": "none"}, "notes_on_the_results": {"notes": ["The remaining notes are on the crystal's structure and ground state.", "The crystal's relaxation began in space group Cm with 4 atoms in the primitive cell, and ended within 0.03 Å of the higher symmetry of space group Imm2."]}, "run_times": {"this_property": ["Our DFT code, r²SCAN single point with Bader charges (4 atoms, 3,456 k-points): 25 s on 16 vCPUs (AMD EPYC)."]}}